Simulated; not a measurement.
{"formula": "CoIrGe", "space_group": "Pnma", "property": "Bader charges", "method": {"name": "r²SCAN, with Bader's analysis of the density", "program": "our DFT code", "known_error": "In our tests on over 100 crystals, our DFT code's and VASP's mean charges of an element differed by 0.01 e in the median, and by about 0.3 e at most, in perchlorates, where our DFT code's match a calculation with all the electrons."}, "notes": ["A Bader charge is not an oxidation state: in a salt it's usually smaller, and in an alloy it also counts how the atoms share the space.", "Our own script averages the atoms' charges, and gives any maximum of the density on a bond between two like atoms of a non-metal or metalloid to those atoms.", "Electrons between the atoms, as in an electride, count as an atom's unless the density has a maximum there.", "The values leave out spin–orbit coupling.", "The remaining notes are on the crystal's structure and ground state.", "r²SCAN puts the magnetic metals Cr, Fe and Co too low in energy beside many of their compounds, so one that has been made can seem unstable, most of all where that element is among its competing phases.", "r²SCAN can give a metal moments that are too large, or that the real one lacks, and can choose the wrong order."], "caution": "The crystal's structure or ground state is in some doubt; see the notes after the results.", "structure": {"cell": {"a": 5.148, "b": 3.987, "c": 7.68}, "sites": [["Co", "4c", 0.0352, 0.25, 0.2268], ["Ir", "4c", 0.1865, 0.25, 0.5589], ["Ge", "4c", 0.1877, 0.25, 0.8876]], "relaxed_in": "r²SCAN", "starting_structure": "a calculated one from the Alexandria database"}, "values": {"mean_charges_e": {"Co": 0.34, "Ir": -0.85, "Ge": 0.51}, "mean_basin_volumes_Å3": {"Co": 10.4, "Ir": 17.5, "Ge": 11.5}}, "ground_state": {"method": "r²SCAN", "program": "our DFT code", "energy_above_hull_meV_per_atom": 119, "magnetic_order": "ferromagnetic", "kind_of_order_is_decided_in_this_method": false}, "notes_on_the_results": {"notes": ["The remaining notes are on the crystal's structure and ground state.", "The magnetic order is undecided, since the lowest states are too close to rank with confidence."]}, "run_times": {"this_property": ["Our DFT code, r²SCAN single point with Bader charges (12 atoms, 560 k-points, spin-polarised): 51 s on 16 vCPUs (Intel Xeon)."]}}